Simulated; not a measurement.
{"formula": "Ra2LaIrO6", "space_group": "Fm-3m", "property": "magnetic ordering temperature, exchange couplings and magnons", "method": {"name": "r²SCAN linear response, with a classical Monte Carlo", "program": "The DFT code and UppASD 6.0.2"}, "notes": ["These values belong to the calculated collinear order, which may well not be the real one, and another order would have others.", "The spins are turned slightly, with all the electrons free to relax, and the energy is mapped on E = −Σ J e·e over pairs of unit vectors, so a positive J favours parallel spins.", "The Curie–Weiss temperature is much rougher than an ordering temperature, and can have the wrong sign where couplings compete.", "A coupling's neighbours are the number of such pairs that an atom of its first site has, on average.", "The values leave out spin–orbit coupling.", "The remaining notes are on the crystal's structure and ground state.", "Nearly all the compounds of Ra from which the hull is built are copies of like elements' compounds, so a missing competing phase is likelier than usual.", "Without a U, r²SCAN can turn an insulating oxide or halide with moments into a metal.", "The magnetic orders were compared without spin–orbit coupling, which is strong on Ir, and can change which is lowest.", "r²SCAN can give a metal moments that are too large, or that the real one lacks, and can choose the wrong order."], "caution": "Some of these results are doubtful; see the notes after them.", "structure": {"cell": {"a": 8.655}, "sites": [["Ra", "8c", 0.25, 0.25, 0.25], ["La", "4a", 0, 0, 0], ["Ir", "4b", 0.5, 0.5, 0.5], ["O", "24e", 0.2723, 0, 0]], "relaxed_in": "r²SCAN", "starting_structure": "a guess, made by putting other elements into another crystal's structure, with its cell estimated from like compounds, by learned potentials and a fit to DFT's volumes"}, "values": {"curie_temperature_K": 256, "mean_field_temperature_K": 329, "curie_weiss_temperature_K": 329, "model_keeps_the_order": true, "magnon_bandwidth_meV": 117, "spin_wave_stiffness_meV_Å2": 474, "exchange_stiffness_pJ_per_m": 2.3, "mean_spins_with_what_they_induce_μB": {"Ir": 2.0}, "chief_couplings": [{"pair": "Ir–Ir", "distance_Å": 6.12, "neighbours": 12, "J_meV": 7.51}, {"pair": "Ir–Ir", "distance_Å": 8.65, "neighbours": 6, "J_meV": -0.31}, {"pair": "Ir–Ir", "distance_Å": 10.6, "neighbours": 24, "J_meV": -0.12}]}, "ground_state": {"method": "r²SCAN", "program": "dft", "energy_above_hull_meV_per_atom": 0, "magnetic_order": "ferromagnetic"}, "notes_on_the_results": {"notes": ["An oxide or a halide without a gap is often a false metal, whose couplings can be far from the real crystal's.", "In this calculation it is a metal. The moment on O (0.13 μB) counts as induced, and not as a spin. Induced moments are by Hirshfeld's partitioning.", "All of one atom's couplings add up to: Ir +85.0 meV. The model fades them out between 12 and 24 Å, and each sum is of the faded ones, though the chief couplings are given whole.", "In the model this order is stable against every small turn, so no spiral, canting or other order lies lower.", "The magnons are from linear spin-wave theory without anisotropy. The higher magnons would be broadened by the electrons' spin flips.", "The response is on a k-mesh of 512 points, with a smearing of 0.1 eV.", "A metal's distant couplings converge slowly. In our test on 142 metals of up to 16 atoms, by the force theorem, a k-mesh 1.5 times as fine, with the couplings faded out by 36 Å, changed the mean-field temperature by a median 1%. It changed those stiffnesses and magnon speeds that we would give as values by a median 3%, and one in ten by over 14%, and it reversed the order's stability against small turns in 9 of the metals.", "The remaining notes are on the crystal's structure and ground state.", "The Ir ions lie on a symmetry axis and, by a rough count from the net moment, may have their d level partly filled. Uniform strains that split it led to no clearly lower state, but no run started from a Jahn–Teller distortion that alternates from ion to ion. So r²SCAN could have missed a gap that needs such a distortion, or an order of the orbitals or charges.", "By the formula's charges, its Ir has four 5d electrons, and in an octahedron spin–orbit coupling usually leaves such an ion with no moment (J = 0). So the real crystal may well have no moments on Ir, and no order of them. In our tests K₂OsBr₆ and Ba₂YIrO₆ kept their moments even with the coupling, though both are really non-magnetic (Warzanowski et al., doi:10.1103/PhysRevB.108.125120, 2023; and Hammerath et al., arXiv:1707.06027, 2017)."]}, "run_times": {"this_property": ["r²SCAN single point with exchange couplings (10 atoms, 8×8×8 k-mesh, spin-polarised): 3.7 min on 4 vCPUs (Intel Xeon).", "UppASD, classical Heisenberg Monte Carlo temperature scan with the model's ground state and spin waves (1 spin and 184 couplings per cell, supercells of some thousands of spins): 3.1 min on 2 vCPUs (Intel Xeon).", "Together these used 21 vCPU-minutes."]}}